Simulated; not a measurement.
{"formula": "Cs2TeI6", "space_group": "Fm-3m", "property": "Bader charges", "method": {"name": "r²SCAN+rVV10, with Bader's analysis of the density", "program": "our DFT code", "known_error": "In our tests on over 100 crystals, our DFT code's and VASP's mean charges of an element differed by 0.01 e in the median, and by about 0.3 e at most, in perchlorates, where our DFT code's match a calculation with all the electrons."}, "notes": ["A Bader charge is not an oxidation state: in a salt it's usually smaller, and in an alloy it also counts how the atoms share the space.", "Our own script averages the atoms' charges, and gives any maximum of the density on a bond between two like atoms of a non-metal or metalloid to those atoms.", "The values leave out spin–orbit coupling.", "The remaining notes are on the crystal's structure and ground state.", "The gap of a halide in r²SCAN+rVV10 is typically 25 to 35% too narrow, by our tests.", "With spin–orbit coupling a gap in r²SCAN+rVV10 is usually too narrow, so it needn't be nearer the real one than the gap without."], "values": {"mean_charges_e": {"Cs": 0.84, "Te": 0.91, "I": -0.43}, "mean_basin_volumes_Å3": {"Cs": 40.8, "Te": 22.7, "I": 49.1}}, "structure": {"cell": {"a": 11.683}, "sites": [["Cs", "8c", 0.25, 0.25, 0.25], ["Te", "4a", 0, 0, 0], ["I", "24e", 0.252, 0, 0]], "relaxed_in": "r²SCAN+rVV10", "starting_structure": "a calculated one from the Materials Project"}, "ground_state": {"method": "r²SCAN+rVV10", "program": "our DFT code", "energy_above_hull_meV_per_atom": 0, "magnetic_order": "none"}, "run_times": {"this_property": ["Our DFT code, r²SCAN+rVV10 single point with Bader charges (9 atoms, 5×5×5 k-mesh): 22 s on 4 vCPUs (AMD EPYC)."]}}